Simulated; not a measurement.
{"formula": "UNp2F11", "space_group": "Ibam", "property": "plasma frequency and Fermi velocity", "method": {"name": "r²SCAN+U (U = 1 eV on uranium and 1 eV on Np)", "program": "The DFT code and BoltzTraP2 26.3.1", "known_error": "In our tests on 28 metals, its plasma frequencies missed the measured ones by 13% in the median and were mostly too high, most of all in the magnets Fe and FeSn, at 1.7 and 2.6 times the measured."}, "notes": ["BoltzTraP2 interpolated the bands from 200 irreducible k-points. The sums over the Fermi surface are at 300 K, without spin–orbit coupling. The plasma frequency is Drude's, unscreened. All electrons are taken to have one mean free path λ, which isn't calculated. Correlations that make electrons heavier are left out.", "In reality an actinide's 5f bands are much changed by spin–orbit coupling and by correlation, which are left out, so these figures are only a rough guide wherever those bands reach the Fermi level.", "These figures depend on the U, and this method can leave a real Mott insulator metallic.", "These are the figures of the magnetic order that is given, and can change much with that order.", "The remaining notes are on the crystal's structure and ground state.", "The ground state's moments on uranium and neptunium are the spins alone, without the orbital moments that spin–orbit coupling brings. The real moments on uranium and neptunium, and their order, may be quite different, or they may vanish.", "r²SCAN+U can choose the wrong magnetic order, or give one to a crystal that really has none."], "caution": "Some of these results are doubtful; see the notes after them.", "values": {"plasma_frequency_eV": 0.34, "rms_fermi_velocity_1e5_m_per_s": 0.52, "resistivity_times_mean_free_path_1e-16_ohm_m2": 239, "lowest_plasma_frequency_eV": 0.04, "highest_plasma_frequency_eV": 0.51, "resistivity_times_mean_free_path_along_best_axis_1e-16_ohm_m2": 116, "resistivity_times_mean_free_path_along_worst_axis_1e-16_ohm_m2": null, "spin_polarisation_of_current_percent": 100}, "structure": {"cell": {"a": 8.401, "b": 10.71, "c": 11.098}, "sites": [["U", "4a", 0, 0, 0.25], ["Np", "8j", 0.1417, 0.3193, 0], ["F", "4d", 0.5, 0, 0], ["F", "8j", 0.1303, 0.7159, 0], ["F", "16k", 0.09, 0.1692, 0.1432], ["F", "16k", 0.2147, 0.0688, 0.3605]], "relaxed_in": "r²SCAN+U (U = 1 eV on uranium and 1 eV on Np)", "starting_structure": "a calculated one from the Alexandria database"}, "ground_state": {"method": "r²SCAN+U", "program": "dft", "energy_above_hull_meV_per_atom": 66, "magnetic_order": "ferromagnetic", "kind_of_order_is_decided_in_this_method": false}, "notes_on_the_results": {"notes": ["The plasma frequency is 0.51 eV along b, 0.29 along a and 0.04 along c, with a root mean square of 0.34.", "The resistivity times λ is 116 × 10⁻¹⁶ Ω m² along b, 260 along a and 12000 along c, with a harmonic mean of 239. A product of over 999 isn't given as a value, since it is only rough, and the k-mesh's noise can make it far too low.", "The mean plasma frequency is 0.34 eV for the majority spin and 0.00 eV for the minority spin, which add in squares. In these sums the two spins have 0.29 and 0.00 states per eV and atom. With one relaxation time, the current's spin polarisation is 100%, in favour of the majority spin.", "A plasma frequency under 0.2 eV may be mostly the k-mesh's noise.", "The remaining notes are on the crystal's structure and ground state.", "The magnetic order is undecided, since the lowest states are too close to rank with confidence.", "The ground state's Fermi level lies about 0.2 eV above a gap of about 0.8 eV, with 2 electrons between them for every 28 atoms, and about 0.2 eV below a gap of about 0.7 eV, with 2 holes between them for every 28 atoms.", "The crystal comes out as a metal with its U, which suits insulators: a U favours moments, and an order of charges or orbitals that would open a gap can be missed."]}, "run_times": {"this_property": ["r²SCAN+U single point with band energies, 5 runs (28 atoms, 192 k-points, spin-polarised): from 4.7 min (bands at 74 k-points) to 10 min (bands at 320 k-points) on 16 vCPUs (Intel Xeon), summing to 36 min.", "BoltzTraP2, band interpolation and Boltzmann transport, 3 runs (28 atoms, 4 bands): from 3 s (74 irreducible k-points) to 4 s (38 irreducible k-points) on 4 vCPUs (AMD EPYC), summing to 10 s.", "Together these used 9.6 vCPU-hours."]}}